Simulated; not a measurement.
{"formula": "Sc4AsPSe2", "space_group": "P2/m", "property": "electric field gradients and quadrupole couplings", "method": {"name": "r²SCAN", "program": "dft", "known_error": "In our tests on 74 crystals, 83 quadrupole couplings of various elements lay typically 10% from the measured ones, and within 25% four times in five, though small ones can be far off."}, "notes": ["The gradients are for atoms at rest. Vzz is the tensor's principal value of largest size. A coupling is the size of eQVzz/h, for the isotope's tabulated quadrupole moment Q (Stone, IAEA, INDC(NDS)-0833, 2021). A site's number counts its element's sites in the structure's order."], "caution": "Some of these results are doubtful; see the notes after them.", "values": {"sites": {"Sc1": {"Vzz_1e21_V_per_m2": 0.18, "asymmetry": 0.17, "isotope": "45Sc", "quadrupole_coupling_size_MHz": 0.969, "highest_NQR_line_MHz": 0.207}, "Sc2": {"Vzz_1e21_V_per_m2": 0.24, "asymmetry": 0.4, "isotope": "45Sc", "quadrupole_coupling_size_MHz": 1.3, "highest_NQR_line_MHz": 0.274}, "As": {"Vzz_1e21_V_per_m2": 0.23, "asymmetry": 0.33, "Vzz_axis": "at 47° to its shortest bond (to Sc)", "isotope": "75As", "quadrupole_coupling_size_MHz": 1.74, "highest_NQR_line_MHz": 0.884}, "P": {"Vzz_1e21_V_per_m2": 0.2, "asymmetry": 0.79}, "Se1": {"Vzz_1e21_V_per_m2": -0.9, "asymmetry": 0.55}, "Se2": {"Vzz_1e21_V_per_m2": -1.07, "asymmetry": 0.81}}}, "structure": {"cell": {"a": 6.629, "b": 3.824, "c": 6.706, "beta": 109.19}, "sites": [["Sc", "2m", 0.2633, 0, 0.7718], ["Sc", "2n", 0.2502, 0.5, 0.2318], ["As", "1a", 0, 0, 0], ["P", "1e", 0.5, 0.5, 0], ["Se", "1f", 0, 0.5, 0.5], ["Se", "1g", 0.5, 0, 0.5]], "relaxed_in": "r²SCAN", "starting_structure": "a calculated one from the Alexandria database"}, "ground_state": {"method": "r²SCAN", "program": "dft", "energy_above_hull_meV_per_atom": 11, "magnetic_order": "none"}, "notes_on_the_results": {"notes": ["At As, a coarser mesh of k-points changes the gradient by 13%.", "By Löwdin's projections, As's p orbital along the axis of Vzz holds 1.40 electrons, and the two across it 1.39 each on average. These counts move charge from anions to cations, so they compare only between sites with like neighbours, and to about 0.03 electron. In our tests an imbalance of under 0.2 electron followed the gradient poorly.", "At Sc1, Sc2, P, Se1 and Se2, a coarser mesh of k-points may change the gradient by up to a quarter, or by 0.04 × 10²¹ V/m² where it is small.", "Where the asymmetry is near 1, Vzz's sign and axis say little."]}, "run_times": {"this_property": ["r²SCAN single point with electric field gradients, 2 runs (8 atoms): 22 s (1,170 k-points) and 33 s (2,376 k-points) on 16 vCPUs (AMD EPYC).", "r²SCAN single point (8 atoms, 560 k-points): 14 s on 16 vCPUs (AMD EPYC).", "Together these used 18 vCPU-minutes."]}}